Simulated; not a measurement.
{"formula": "PtTe", "space_group": "R-3m", "property": "relaxed structure and ground state", "method": {"name": "r²SCAN", "program": "dft", "spin_orbit_shift_from": {"band gap": "r²SCAN+SOC", "formation energy": "r²SCAN+SOC"}, "in_general": "The crystal is relaxed with density functional theory in a plane-wave PAW code, using r²SCAN, a meta-GGA functional, with spin. DFT starts from a learned potential's guess (PET-MAD or PET-OMat) where that lies near the starting structure, and from the starting structure too where the guess goes far. A few collinear magnetic orders are tried wherever a moment survives, and the relaxation keeps the starting symmetry unless such an order lowers it. All this is at 0 K, for perfectly ordered crystals, without zero-point energy, spin–orbit coupling, a Hubbard U or long-range dispersion forces."}, "values": {"volume_Å3_per_atom": 23.62, "density_g_per_cm3": 11.34, "formation_energy_eV_per_atom": -0.381, "cohesive_energy_eV_per_atom": 4.36, "band_gap_eV": 0.0, "formation_energy_with_spin_orbit_eV_per_atom": -0.354, "band_gap_with_spin_orbit_eV": 0.0, "magnetic_order": "none"}, "structure": {"cell": {"a": 3.979, "c": 20.671}, "sites": [["Pt", "6c", 0, 0, 0.1307], ["Te", "6c", 0, 0, 0.4044]], "relaxed_in": "r²SCAN", "starting_structure": "a measured one from the Crystallography Open Database", "before_relaxation": {"space_group": "R-3m", "cell": {"a": 3.963, "c": 19.98}, "sites": [["Pt", "6c", 0, 0, 0.13], ["Te", "6c", 0, 0, 0.402]]}}, "measured": ["Measured at an unlisted temperature: a = 3.963 Å and c = 19.980 Å (Zeitschrift für Kristallographie 193, 217, 1990; COD 8104022). The relaxed volume is 4.3% larger. In the measured cell, the relaxed fractional coordinates put every atom within 0.05 Å of its measured place."], "notes_on_the_results": {"notes": ["Relaxed PtTe: space group R-3m, 4 atoms in the primitive cell, 23.62 Å³ per atom, 11.34 g/cm³", "Neighbours: Pt has 3 Te at 2.61 Å and 3 Pt at 2.74 Å. Te has 3 Pt at 2.61 Å.", "The strongest bonds, judged by their lengths, form layers, and the shortest contact between those is Te–Te at 3.73 Å.", "Formation energy: −0.381 eV per atom, from fcc Pt (space group Fm-3m) and trigonal Te (space group P3_121).", "Magnetism: no moments. No lower state came from starting with parallel spins.", "Band gap (r²SCAN): none, so it is a metal. The density of states at the Fermi level, averaged over about 0.1 eV, is 0.45 per eV per atom.", "In r²SCAN it is a metal with spin–orbit coupling and without it. The coupling hardly changes the density of states at the Fermi level.", "In r²SCAN the coupling raises the formation energy by 0.027 eV per atom, to −0.354."]}, "run_times": {"this_calculation": ["r²SCAN single point, 4 runs (4 atoms): from 4 s (108 k-points, spin-polarised) to 7 s (392 k-points, spin-polarised, light settings) on 4 vCPUs (AMD EPYC), summing to 22 s.", "r²SCAN relaxation (4 atoms, 500 k-points, 8 steps): 10 s on 4 vCPUs (AMD EPYC).", "r²SCAN relaxation (4 atoms, 2,704 k-points, 5 steps): 12 s on 16 vCPUs (AMD EPYC).", "r²SCAN single point with band energies (4 atoms, 500 k-points, bands at 266 k-points): 9 s on 4 vCPUs (AMD EPYC).", "r²SCAN single point with density of states (4 atoms, 1,728 k-points): 15 s on 4 vCPUs (AMD EPYC).", "r²SCAN+SOC single point with density of states (4 atoms, 1,728 k-points): 10 s on 16 vCPUs (AMD EPYC).", "Together these used 9.6 vCPU-minutes."]}}